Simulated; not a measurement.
{"formula": "URhSi", "space_group": "Pnma", "property": "Bader charges", "method": {"name": "r²SCAN, with Bader's analysis of the density", "program": "our DFT code", "known_error": "In our tests on over 100 crystals, our DFT code's and VASP's mean charges of an element differed by 0.01 e in the median, and by about 0.3 e at most, in perchlorates, where our DFT code's match a calculation with all the electrons."}, "notes": ["A Bader charge is not an oxidation state: in a salt it's usually smaller, and in an alloy it also counts how the atoms share the space.", "Our own script averages the atoms' charges, and gives any maximum of the density on a bond between two like atoms of a non-metal or metalloid to those atoms.", "Electrons between the atoms, as in an electride, count as an atom's unless the density has a maximum there.", "The values leave out spin–orbit coupling.", "The remaining notes are on the crystal's structure and ground state.", "A partly filled 5f shell has several states in r²SCAN, and a calculation can end in one that is up to 0.1 eV per atom above the lowest, with another gap and another ranking of the magnetic orders. In our tests, r²SCAN's volumes for metals with moments on uranium ran from 4% too small to 7% too large.", "DFT can miss strong correlation in the 5f bands of uranium, so the real states at the Fermi level may be quite different.", "r²SCAN can give a metal moments that are too large, or that the real one lacks, and can choose the wrong order."], "caution": "The crystal's structure or ground state is in some doubt; see the notes after the results.", "values": {"mean_charges_e": {"U": 1.31, "Rh": -1.05, "Si": -0.25}, "mean_basin_volumes_Å3": {"U": 20.1, "Rh": 18.7, "Si": 15.3}}, "structure": {"cell": {"a": 7.245, "b": 4.231, "c": 7.071}, "sites": [["U", "4c", -0.0092, 0.25, 0.1715], ["Rh", "4c", 0.1352, 0.25, 0.5731], ["Si", "4c", 0.296, 0.25, 0.8911]], "relaxed_in": "r²SCAN", "starting_structure": "a calculated one from the Materials Project"}, "ground_state": {"method": "r²SCAN", "program": "our DFT code", "energy_above_hull_meV_per_atom": 15, "magnetic_order": "antiferromagnetic"}, "notes_on_the_results": {"notes": ["The remaining notes are on the crystal's structure and ground state.", "The ground state's moments on uranium are the spins alone, without the orbital moments that spin–orbit coupling brings. The real moments on uranium, and their order, may be quite different, and in many such metals they vanish."]}, "run_times": {"this_property": ["Our DFT code, r²SCAN single point with Bader charges (12 atoms, 400 k-points, spin-polarised): 2.0 min on 16 vCPUs (AMD EPYC)."]}}